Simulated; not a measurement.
{"formula": "BaSrCaBr6", "space_group": "P-31c", "property": "spin–orbit splittings at the band edges", "method": {"name": "r²SCAN with spin–orbit coupling", "program": "dft", "known_error": "In our tests on 11 semiconductors with no atom heavier than tellurium, r²SCAN's split-off energies were typically 5% under the measured ones (in Carrier and Wei, arXiv:cond-mat/0403409), while its gaps are usually too narrow, and its spin splittings have had only one test against measurement (Sakano et al., arXiv:1205.3005)."}, "notes": ["The bands, and so the gap, were made self-consistent with spin–orbit coupling, with no atom moved.", "The crystal has an inversion, which with time reversal keeps every level twofold, so no band's spins are split.", "The remaining notes are on the crystal's structure and ground state.", "The gap of a halide in r²SCAN+rVV10 is typically 25 to 35% too narrow, by our tests."], "structure": {"cell": {"a": 7.603, "c": 13.51}, "sites": [["Ba", "2b", 0, 0, 0], ["Sr", "2c", "1/3", "2/3", 0.25], ["Ca", "2d", "2/3", "1/3", 0.25], ["Br", "12i", 0.0146, 0.3636, 0.6279]], "relaxed_in": "r²SCAN+rVV10", "starting_structure": "a calculated one from the Alexandria database"}, "values": {"r²SCAN_gap_without_the_coupling_eV": 5.31, "r²SCAN_gap_with_the_coupling_eV": 5.23, "valence_top_at": "Γ", "conduction_bottom_at": "Γ", "valence_spin_splitting_meV": 0, "valence_spin_splitting_coefficient_α_eV_Å": 0, "conduction_spin_splitting_meV": 0, "conduction_spin_splitting_coefficient_α_eV_Å": 0}, "ground_state": {"method": "r²SCAN+rVV10", "program": "dft", "energy_above_hull_meV_per_atom": 64, "magnetic_order": "none"}, "notes_on_the_results": {"notes": ["Without the coupling, neither edge is a threefold level that lies clear of the other bands, so no split-off energy is given."]}, "run_times": {"this_property": ["r²SCAN single point, 2 runs (18 atoms): 20 s (18 k-points) and 31 s (75 k-points) on 4 vCPUs (Intel Xeon).", "r²SCAN single point with band energies (18 atoms, 18 k-points, bands at 30 k-points): 11 s on 16 vCPUs (Intel Xeon).", "r²SCAN single point with band energies (18 atoms, 18 k-points, bands at 3 k-points): 24 s on 4 vCPUs (Intel Xeon).", "r²SCAN+SOC single point with band energies (18 atoms, 18 k-points, with a search for the band edges over many further k-points): 28 s on 16 vCPUs (Intel Xeon).", "Together these used 15 vCPU-minutes."]}}